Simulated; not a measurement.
{"formula": "Rh2S3", "space_group": "Pbcn", "property": "relaxed structure and ground state", "method": {"name": "r²SCAN", "program": "VASP 6.6.1", "in_general": "The crystal is relaxed with density functional theory in VASP, a plane-wave PAW code, using r²SCAN, a meta-GGA functional, with spin. DFT starts from a learned potential's guess (PET-MAD or PET-OMat) where that lies near the starting structure, and from the starting structure too where the guess goes far. A few collinear magnetic orders are tried wherever a moment survives, and the relaxation keeps the starting symmetry unless such an order lowers it. All this is at 0 K, for perfectly ordered crystals, without zero-point energy, spin–orbit coupling, a Hubbard U or long-range dispersion forces. VASP gives the energies, forces and stresses, and our own optimiser moves the atoms and the cell, with the stress corrected for the finite cutoff."}, "values": {"volume_Å3_per_atom": 15.76, "density_g_per_cm3": 6.36, "formation_energy_eV_per_atom": -0.63, "cohesive_energy_eV_per_atom": 4.56, "band_gap_eV": 0.47, "least_direct_gap_eV": 0.47, "magnetic_order": "none"}, "structure": {"cell": {"a": 8.514, "b": 6.005, "c": 6.164}, "sites": [["Rh", "8d", 0.1064, 0.2487, 0.0326], ["S", "4c", 0, 0.548, 0.25], ["S", "8d", 0.1514, 0.1092, 0.3934]], "relaxed_in": "r²SCAN", "starting_structure": "a measured one from the Crystallography Open Database", "before_relaxation": {"space_group": "Pbcn", "cell": {"a": 8.462, "b": 5.985, "c": 6.138}, "sites": [["Rh", "8d", 0.1065, 0.2483, 0.0338], ["S", "4c", 0, 0.5475, 0.25], ["S", "8d", 0.1518, 0.1094, 0.393]]}}, "measured": ["Measured at an unlisted temperature: a = 8.462 Å, b = 5.985 Å and c = 6.138 Å (Parthé et al., Acta Crystallographica, 1967; COD 9007492). The relaxed volume is 1.4% larger. In the measured cell, the relaxed fractional coordinates put every atom within 0.01 Å of its measured place."], "notes_on_the_results": {"notes": ["Relaxed Rh₂S₃: space group Pbcn, 20 atoms in the primitive cell, 15.76 Å³ per atom, 6.36 g/cm³", "Neighbours: Rh has 6 S at 2.31 to 2.42 Å [RhS₆ octahedron, angles 79 to 109°]. S1 has 4 Rh (2 at 2.31 and 2 at 2.42 Å). S2 has 4 Rh (1 at 2.35, 2 at 2.39 and 1 at 2.41 Å). The shortest Rh–Rh distance is 3.23 Å.", "Formation energy: −0.630 eV per atom, from fcc Rh (space group Fm-3m) and orthorhombic S₈ (space group Fddd).", "Cohesive energy: 4.56 eV per atom, from free atoms. The elements' own are Rh 5.42, S 2.93. These all leave out spin–orbit coupling, which usually lowers a free atom's energy more than a bound one's, and so would probably lower the crystal's cohesive energy by up to about 0.09 eV per atom.", "Magnetism: no moments survive from a start with parallel spins.", "Band gap (r²SCAN): 0.47 eV, direct, at Γ."]}, "run_times": {"this_calculation": ["VASP, r²SCAN single point (20 atoms, 3×3×3 k-mesh, spin-polarised, light settings): 6.2 min on 4 vCPUs (Intel Xeon).", "VASP, r²SCAN single point, 2 runs (20 atoms): 4.0 min (72 k-points) and 4.2 min (64 k-points) on 16 vCPUs (AMD EPYC).", "The learned potential PET-OMat, finite-difference Hessian to precondition DFT's relaxation (20 atoms): 10 s on 4 vCPUs (Intel Xeon).", "VASP, r²SCAN relaxation (20 atoms, 36 k-points, 4 steps): 8.9 min on 16 vCPUs (AMD EPYC).", "VASP, r²SCAN single point with band energies (20 atoms, 72 k-points, bands at 106 k-points): 10 min on 16 vCPUs (AMD EPYC).", "Together these used 7.7 vCPU-hours."]}}